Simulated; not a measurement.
{"formula": "(ClF2)(AsF6)", "space_group": "C2/c", "property": "Bader charges", "method": {"name": "r²SCAN+rVV10, with Bader's analysis of the density", "program": "our DFT code", "known_error": "In our tests on over 100 crystals, our DFT code's and VASP's mean charges of an element differed by 0.01 e in the median, and by about 0.3 e at most, in perchlorates, where our DFT code's match a calculation with all the electrons."}, "notes": ["Sites are numbered by element in the order of the structure's list, and are given only where an element's atoms differ by 0.05 e or more.", "A Bader charge is not an oxidation state: in a salt it's usually smaller, and in an alloy it also counts how the atoms share the space.", "Our own script averages the atoms' charges, and gives any maximum of the density on a bond between two like atoms of a non-metal or metalloid to those atoms.", "The remaining notes are on the crystal's structure and ground state.", "In a crystal of molecules, the gap in r²SCAN+rVV10 was typically 35 to 45% narrower than by G₀W₀ in our tests."], "structure": {"cell": {"a": 8.063, "b": 7.701, "c": 9.719, "beta": 113.72}, "sites": [["As", "4a", 0, 0, 0], ["Cl", "4e", 0, 0.3474, 0.25], ["F", "8f", 0.0783, 0.1616, 0.6325], ["F", "8f", 0.071, 0.4858, 0.1658], ["F", "8f", 0.1178, 0.1573, 0.1398], ["F", "8f", 0.19, 0.025, 0.4618]], "relaxed_in": "r²SCAN+rVV10", "starting_structure": "a calculated one from the Materials Project"}, "values": {"mean_charges_e": {"As": 3.26, "Cl": 1.49, "F": -0.59}, "charges_of_unlike_sites_e": {"F1": -0.67, "F2": -0.37, "F3": -0.65, "F4": -0.68}, "mean_basin_volumes_Å3": {"As": 5.0, "Cl": 14.3, "F": 14.4}}, "ground_state": {"method": "r²SCAN+rVV10", "program": "our DFT code", "energy_above_hull_meV_per_atom": 0, "magnetic_order": "none"}, "notes_on_the_results": {"notes": ["The basins leave out 2% of the cell, where the density is under 0.001 electrons per bohr³."]}, "run_times": {"this_property": ["Our DFT code, r²SCAN+rVV10 single point with Bader charges (20 atoms, 144 k-points): 14 s on 16 vCPUs (AMD EPYC)."]}}